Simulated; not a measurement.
{"material": "amorphous SiO₂/largely crystalline HfO₂ with an oxide layer of 75% Li and 25% Sr", "family": "dipole layers between amorphous silica and largely crystalline hafnia", "design": {"dopant": "Sr", "codopant": "Li", "share": 75}, "added_cations_1e14_per_cm2": {"Li": 5.44, "Sr": 1.81}, "method": "Learned potentials made this structure. NEP89 quenched the two films, and PET-MAD relaxed them, and then, with every mass set to 25 u, melted the middle of the stack at 5000 K, held it at 3200 K for 4.5 ps, cooled it to 1400 K in 9 ps and then to 100 K, and relaxed it. r²SCAN at 500 eV (PAW, Γ point, dipole correction) then relaxed it for up to 12 steps, towards 0.12 eV/Å. Atoms tagged 0 stayed where the potentials put them, and those tagged 2 moved as one body. The undoped stacks' and crystalline oxides' values were calculated beforehand in the DFT code, with the same PAW files. A threshold shift is the vacuum step of a blank, which is the same stack with a layer of HfO₂, less this stack's.", "check_against_measurements": "This method missed its check: for six elements, differences between mean shifts were 0.32 V off, where 0.25 was allowed and predicting no change gives 0.44. That supports a large change's direction, and not its size. The other quantities are unchecked. No measured shift was compared for Li. Measured with Sr alone, in other stacks: the most negative of five caps of unknown dose (Kirsch et al., Applied Physics Letters, 2008), whose shifts were 0.25 to 0.6 V in size (Sivasubramani et al., VLSI Symposium 2007).", "limits": "There is no silicon channel, gate metal or fixed charge, and the layer was put at the interface by hand. The potentials have no explicit long-range electrostatics. PET-MAD's energies favour large dipoles more than r²SCAN's do, so it probably exaggerates differences between layers. The slab's free faces can set its gap. The melt's height is fixed by an assumed volume for each oxide, which the added thickness mostly repeats.", "note": "This is one small glass. Its step scatters from glass to glass by 0.6 to 1.2 V, depending on the layer, so only the mean of many is a prediction. A state's shares are as the DFT code divides it among the atoms, and another division would give other shares.", "zero_of_the_shifts": "The blank only adds HfO₂ to HfO₂, which should shift nothing, yet its vacuum step lies 0.26 ± 0.05 V from that of the stack with no layer, for an unknown cause. So the zero of these shifts is unsure by about that much, and those from the blank were mostly more negative than the measured ones.", "threshold_shift_of_all_cells_V": {"mean": -1.035, "standard_error": 0.076, "cells": 128, "mean_from_the_stack_with_no_layer": -0.77}, "r2SCAN": {"vacuum_step_hafnia_less_silica_eV": -2.517, "slab_gap_eV": 3.565, "highest_filled_state_shares": {"Si": 0.04, "O": 0.93, "Hf": 0.0, "Sr": 0.02, "Li": 0.01}, "lowest_empty_state_shares": {"Si": 0.0, "O": 0.4, "Hf": 0.6, "Sr": 0.0, "Li": 0.0}, "threshold_shift_V": 0.585, "largest_force_left_eV_per_angstrom": 0.08, "dopants": {"Li": {"effective_coordination_number": 3.17, "oxygen_bond_angstrom": 1.979, "share_of_its_oxygens_on_Si": 0.89, "share_of_its_oxygens_on_Hf": 0.61}, "Sr": {"effective_coordination_number": 4.17, "oxygen_bond_angstrom": 2.471, "share_of_its_oxygens_on_Si": 0.75, "share_of_its_oxygens_on_Hf": 0.38}}, "Si_O_Si_bridges": 36, "oxygens_on_one_Si": 25, "O_O_bonds": 0}, "structure_from_the_learned_potentials": {"cell_angstrom": [10.5, 10.5, 28.0], "elements": "Si O O O O Si Si O O O Si O Si O O Si Si O Si Si O O O O O O O Si O O Si O O O O O O O Si O Si Si O O Si O Si O O O O Si O O O O Si O O O Si O O Si O O Si O O Si Si Si O Hf Hf O O O O O O O O Hf O Hf O O O O O Hf O Hf O Hf O O O O O Hf Hf O O Hf Hf O O O O O Hf Hf O O O O Hf Hf O O O O Hf Hf O O O O Hf Hf O O Hf Hf O Hf Hf O O O Hf O Sr Sr O O O Li Li Li O Li Li O Li", "tags": "0000010110110111001010101011001011000011011001010110110111100001101001002212221211111122212121211221211122121112221111221221121112222221122122111111111111111", "positions_angstrom": [[2.89, 8.423, 5.846], [7.888, 6.806, 6.194], [8.286, 2.009, 7.172], [9.665, 8.575, 5.698], [4.387, 8.602, 5.27], [1.583, 1.884, 16.885], [6.776, 9.222, 8.727], [4.291, 3.503, 9.886], [2.78, 6.742, 12.029], [8.072, 8.752, 7.863], [2.899, 8.264, 11.432], [10.093, 4.033, 9.879], [1.938, 3.24, 6.913], [7.231, 0.022, 9.526], [4.172, 9.805, 14.542], [9.375, 5.516, 9.924], [1.843, 8.073, 8.387], [3.144, 2.26, 6.433], [7.474, 5.587, 12.539], [1.388, 6.0, 6.388], [6.258, 2.061, 10.615], [4.971, 0.527, 5.68], [4.134, 7.044, 14.995], [1.742, 9.541, 5.488], [8.012, 5.405, 10.831], [8.966, 5.626, 8.382], [10.286, 6.687, 10.466], [9.595, 5.746, 14.345], [0.643, 9.047, 7.846], [0.4, 2.81, 6.609], [10.243, 1.063, 10.292], [2.182, 4.626, 6.15], [4.518, 8.565, 11.33], [3.496, 1.782, 13.296], [7.006, 9.18, 5.435], [5.868, 2.868, 6.125], [1.496, 6.551, 7.919], [10.315, 5.756, 6.09], [3.617, 8.48, 15.366], [6.645, 8.097, 9.869], [8.16, 8.385, 6.269], [7.361, 0.884, 10.9], [8.952, 0.493, 18.309], [10.125, 0.452, 6.218], [8.85, 5.644, 6.759], [0.993, 2.053, 10.714], [0.329, 9.528, 6.308], [2.235, 8.259, 9.932], [4.987, 1.571, 8.184], [8.778, 1.718, 10.783], [4.855, 6.236, 10.145], [9.874, 1.693, 7.19], [10.304, 10.107, 10.844], [7.247, 0.001, 12.215], [2.157, 7.042, 5.41], [6.467, 6.886, 12.167], [5.59, 7.424, 10.898], [1.846, 4.497, 10.95], [2.267, 9.436, 12.361], [5.635, 9.435, 7.6], [4.702, 1.822, 6.592], [6.578, 3.609, 8.486], [3.113, 8.473, 7.463], [3.991, 3.213, 13.963], [4.481, 4.266, 12.8], [1.97, 3.516, 8.498], [1.128, 3.48, 9.928], [10.328, 1.296, 8.675], [8.047, 4.34, 6.295], [5.495, 2.666, 9.299], [7.188, 3.207, 7.017], [5.518, 9.542, 5.987], [3.511, 2.128, 20.902], [0.01, 0.657, 22.295], [3.626, 8.023, 18.582], [7.006, 2.127, 20.906], [5.255, 4.615, 22.672], [5.261, 7.056, 22.723], [5.416, 8.726, 19.116], [5.262, 9.864, 22.668], [1.733, 8.519, 19.07], [6.986, 5.576, 14.287], [3.843, 8.912, 16.905], [2.53, 0.21, 13.868], [1.606, 1.245, 15.376], [10.465, 4.471, 18.484], [0.007, 4.655, 20.715], [0.005, 7.379, 20.91], [0.015, 9.906, 20.711], [8.628, 8.611, 19.056], [1.763, 9.862, 22.666], [3.762, 4.93, 11.12], [3.508, 4.656, 20.716], [3.435, 4.261, 18.496], [0.008, 2.13, 20.909], [7.1, 4.781, 18.505], [3.007, 2.692, 17.204], [3.508, 7.376, 20.912], [8.756, 4.615, 22.67], [10.26, 8.531, 17.047], [7.013, 7.375, 20.903], [0.819, 7.186, 16.009], [8.32, 7.475, 17.325], [8.927, 5.85, 18.494], [1.762, 1.803, 22.718], [3.511, 0.657, 22.293], [7.315, 3.6, 14.596], [8.754, 7.059, 22.73], [6.632, 6.367, 17.428], [7.307, 3.784, 16.771], [8.705, 3.343, 18.954], [3.514, 9.901, 20.711], [7.009, 5.909, 22.299], [8.757, 3.245, 21.197], [5.299, 3.696, 18.924], [1.011, 5.724, 17.314], [7.404, 3.911, 12.611], [1.311, 0.675, 17.938], [7.007, 0.659, 22.297], [8.758, 8.495, 21.194], [2.819, 3.999, 14.699], [1.756, 4.611, 22.671], [8.762, 9.868, 22.663], [3.667, 6.145, 18.085], [8.414, 2.066, 17.17], [1.758, 8.492, 21.194], [7.213, 9.067, 16.777], [6.572, 1.218, 17.617], [1.674, 3.658, 19.182], [5.256, 1.808, 22.725], [5.257, 3.247, 21.197], [5.261, 8.493, 21.196], [1.752, 7.054, 22.724], [7.009, 9.905, 20.714], [0.004, 5.907, 22.3], [7.018, 10.009, 18.526], [5.369, 2.8, 14.835], [1.759, 3.245, 21.195], [3.505, 5.907, 22.302], [9.39, 4.195, 14.655], [8.756, 1.808, 22.724], [7.01, 4.653, 20.715], [0.095, 9.792, 18.582], [8.959, 6.317, 12.97], [8.888, 8.409, 11.34], [6.523, 0.054, 14.514], [8.119, 1.762, 15.242], [1.983, 8.627, 15.142], [0.717, 6.05, 14.308], [7.937, 3.451, 10.86], [3.071, 5.832, 13.972], [1.044, 6.089, 11.648], [9.268, 6.751, 15.622], [5.776, 6.344, 15.516], [0.97, 3.82, 14.848], [0.181, 2.864, 17.051], [5.148, 2.328, 16.867]]}, "structure_after_r2SCAN": {"cell_angstrom": [10.5, 10.5, 28.0], "elements": "Si O O O O Si Si O O O Si O Si O O Si Si O Si Si O O O O O O O Si O O Si O O O O O O O Si O Si Si O O Si O Si O O O O Si O O O O Si O O O Si O O Si O O Si O O Si Si Si O Hf Hf O O O O O O O O Hf O Hf O O O O O Hf O Hf O Hf O O O O O Hf Hf O O Hf Hf O O O O O Hf Hf O O O O Hf Hf O O O O Hf Hf O O O O Hf Hf O O Hf Hf O Hf Hf O O O Hf O Sr Sr O O O Li Li Li O Li Li O Li", "tags": "0000010110110111001010101011001011000011011001010110110111100001101001002212221211111122212121211221211122121112221111221221121112222221122122111111111111111", "positions_angstrom": [[2.89, 8.423, 5.846], [7.888, 6.806, 6.194], [8.286, 2.009, 7.172], [9.665, 8.575, 5.698], [4.387, 8.602, 5.27], [1.855, 1.96, 16.775], [6.776, 9.222, 8.727], [4.304, 3.491, 9.899], [2.876, 6.793, 12.012], [8.072, 8.752, 7.863], [2.976, 8.304, 11.387], [10.124, 4.059, 9.894], [1.938, 3.24, 6.913], [7.266, 0.013, 9.523], [4.396, 9.909, 14.408], [9.443, 5.556, 9.898], [1.843, 8.073, 8.387], [3.144, 2.26, 6.433], [7.558, 5.635, 12.483], [1.388, 6.0, 6.388], [6.274, 2.051, 10.608], [4.971, 0.527, 5.68], [4.38, 7.154, 14.893], [1.742, 9.541, 5.488], [8.071, 5.491, 10.794], [8.966, 5.626, 8.382], [10.384, 6.714, 10.413], [9.747, 5.83, 14.227], [0.643, 9.047, 7.846], [0.4, 2.81, 6.609], [10.277, 1.092, 10.289], [2.182, 4.626, 6.15], [4.59, 8.598, 11.253], [3.664, 1.911, 13.202], [7.006, 9.18, 5.435], [5.868, 2.868, 6.125], [1.496, 6.551, 7.919], [10.315, 5.756, 6.09], [3.847, 8.592, 15.236], [6.702, 8.081, 9.851], [8.16, 8.385, 6.269], [7.402, 0.898, 10.879], [9.24, 0.562, 18.166], [10.125, 0.452, 6.218], [8.85, 5.644, 6.759], [1.022, 2.084, 10.713], [0.329, 9.528, 6.308], [2.258, 8.275, 9.922], [4.987, 1.571, 8.184], [8.806, 1.746, 10.761], [4.887, 6.252, 10.08], [9.874, 1.693, 7.19], [10.361, 10.154, 10.881], [7.332, 0.008, 12.193], [2.157, 7.042, 5.41], [6.486, 6.882, 12.143], [5.634, 7.419, 10.86], [1.889, 4.533, 10.947], [2.386, 9.509, 12.298], [5.635, 9.435, 7.6], [4.702, 1.822, 6.592], [6.578, 3.609, 8.486], [3.113, 8.473, 7.463], [4.166, 3.311, 13.919], [4.602, 4.402, 12.765], [1.97, 3.516, 8.498], [1.16, 3.51, 9.935], [10.328, 1.296, 8.675], [8.047, 4.34, 6.295], [5.504, 2.656, 9.296], [7.188, 3.207, 7.017], [5.518, 9.542, 5.987], [3.808, 2.229, 20.776], [0.307, 0.759, 22.169], [3.913, 8.124, 18.447], [7.303, 2.229, 20.781], [5.552, 4.716, 22.546], [5.558, 7.158, 22.597], [5.702, 8.822, 18.992], [5.559, 9.966, 22.542], [2.027, 8.614, 18.96], [7.141, 5.614, 14.241], [4.086, 9.025, 16.778], [2.738, 0.309, 13.748], [1.836, 1.299, 15.285], [10.76, 4.555, 18.349], [0.304, 4.757, 20.589], [0.302, 7.48, 20.784], [0.312, 10.008, 20.585], [8.923, 8.693, 18.944], [2.06, 9.963, 22.54], [3.811, 4.961, 11.074], [3.805, 4.758, 20.59], [3.726, 4.352, 18.355], [0.305, 2.232, 20.783], [7.386, 4.854, 18.385], [3.285, 2.736, 17.114], [3.806, 7.478, 20.786], [9.053, 4.716, 22.545], [10.548, 8.577, 16.931], [7.31, 7.476, 20.778], [1.064, 7.241, 15.828], [8.607, 7.545, 17.225], [9.214, 5.922, 18.367], [2.06, 1.905, 22.592], [3.808, 0.759, 22.167], [7.5, 3.637, 14.506], [9.051, 7.161, 22.604], [6.908, 6.448, 17.34], [7.554, 3.847, 16.677], [9.003, 3.423, 18.835], [3.812, 10.003, 20.586], [7.306, 6.01, 22.173], [9.054, 3.346, 21.071], [5.578, 3.786, 18.82], [1.282, 5.792, 17.149], [7.512, 3.951, 12.541], [1.579, 0.76, 17.84], [7.304, 0.761, 22.172], [9.055, 8.596, 21.069], [3.016, 4.096, 14.701], [2.053, 4.713, 22.545], [9.059, 9.969, 22.537], [3.962, 6.241, 17.962], [8.682, 2.143, 17.054], [2.055, 8.594, 21.069], [7.495, 9.134, 16.666], [6.842, 1.289, 17.517], [1.973, 3.774, 19.06], [5.553, 1.91, 22.599], [5.554, 3.349, 21.071], [5.558, 8.594, 21.07], [2.049, 7.155, 22.598], [7.306, 10.006, 20.588], [0.301, 6.009, 22.174], [7.31, 10.088, 18.407], [5.546, 2.883, 14.775], [2.056, 3.347, 21.069], [3.802, 6.008, 22.176], [9.561, 4.285, 14.585], [9.053, 1.909, 22.598], [7.307, 4.754, 20.59], [0.384, 9.852, 18.445], [9.048, 6.391, 12.888], [8.93, 8.436, 11.189], [6.797, 0.032, 14.495], [8.349, 1.818, 15.144], [2.214, 8.706, 15.026], [0.873, 6.111, 14.143], [7.996, 3.501, 10.762], [3.401, 5.894, 13.851], [1.116, 6.135, 11.665], [9.486, 6.873, 15.488], [5.987, 6.418, 15.476], [1.158, 3.964, 14.754], [0.467, 2.951, 16.932], [5.35, 2.324, 16.755]]}, "run_times": ["melt and quench of 2 cells with the learned potential PET-MAD, 64 runs (157 atoms): 3,216 to 5,076 s each on 4 vCPUs (AMD EPYC).", "r²SCAN relaxation, 128 runs (157 atoms): 80 to 782 s each on 16 vCPUs (AMD EPYC, Intel Xeon).", "HSE06 single point, 4 runs (157 atoms): 375 to 654 s each on 16 vCPUs (AMD EPYC)."]}